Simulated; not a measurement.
{"formula": "Sr2MgMoO6", "space_group": "I4/m", "property": "point defect", "of": {"defect": "Al on Mg's site"}, "method": {"name": "r²SCAN supercell at one k-point, searched from several starting structures in PBEsol, corrected for its size, and set against HSE06's band edges", "program": "VASP 6.6.1, with our DFT code for the band edges and the permittivity, and pydefect 0.10.1 for the correction", "known_error": "Twenty donors' levels were 0.15 eV from measured ones on average, but the seven deeper than 0.1 eV were 0.4 off and the worst 1.4; formation energies were 0.5 eV off for Schottky and Frenkel pairs, nearly all in halides, and a like calculation of neutral oxygen vacancies was 0.8 eV off."}, "notes": ["Charges from +1 to −1 were calculated, in a supercell of 60 atoms whose images lie 9.6 Å apart. There, at one mean-value k-point, away from Γ, VASP relaxed nine defect structures with PBEsol, and then, with r²SCAN, the best at each charge that the defect held. A relaxation stops, often at its first step in the second functional, once it is predicted to gain under 4 meV more in the first or 8 meV in the second, and that gain is counted. One that runs out of steps may have up to 50 meV left. The size correction (after Kumagai and Oba) uses a static permittivity of 21 to 25 by axis.", "Only the nearest neighbours are listed, so longer bonds may be left out. In such a compound of Mo, HSE06's gap may be too wide as well as too narrow, and the levels' depths err with it. The edges' error also passes into the formation energies of charged states, and of those with a shallow or localised carrier.", "The remaining notes are on the crystal's structure and ground state.", "A measured crystal that otherwise matches it is reported with a distortion to a lower symmetry, which the calculated one lacks.", "The gap in r²SCAN is typically 20 to 30% too narrow, by our tests."], "caution": "Some of these results are doubtful; see the notes after them.", "values": {"host_band_gap_eV": 3.54, "stable_charges": [1], "further_charges_may_be_stable": true, "transition_levels": [], "formation_energy_with_fermi_level_at_valence_band_top_eV": {"+1": -3.19}, "formation_energy_with_fermi_level_in_mid_gap_eV": -1.41, "growth_for_these_energies": {"favours_the_defect": "most", "chemical_potentials_from_elements_at_0_K_eV": {"Al": -3.56, "Mg": -2.91}, "in_equilibrium_with": ["solid Sr₂AlMoO₆ from Alexandria"]}}, "structure": {"cell": {"a": 5.559, "c": 7.96}, "sites": [["Sr", "4d", 0, 0.5, 0.25], ["Mg", "2a", 0, 0, 0], ["Mo", "2b", 0, 0, 0.5], ["O", "4e", 0, 0, 0.259], ["O", "8h", 0.2239, 0.2946, 0]], "relaxed_in": "r²SCAN", "starting_structure": "a calculated one from the Materials Project"}, "ground_state": {"method": "r²SCAN", "program": "our DFT code", "energy_above_hull_meV_per_atom": 0, "magnetic_order": "none"}, "notes_on_the_results": {"notes": ["Aligned by the mean electrostatic potential, HSE06's valence-band top lies 0.73 eV below r²SCAN's, and its conduction-band bottom 0.24 eV above r²SCAN's, whose gap is 2.57 eV with the supercell's settings. Unless it is said below, a deep level stays put while those edges move, so its depth changes by that edge's shift.", "It isn't known whether the defect can turn negative.", "At a charge of +1, it has 6 O at 1.93 to 1.97 Å, where Mg had 6 O at 2.06 Å. At a charge of 0 the defect has the localised electron. 70% of its orbital is on one Mo, with 13% in all on two O nearby. The Mo's 6 bonds to O, of 1.90 to 2.01 Å, lengthen by between 0.00 and 0.07 Å.", "The following capture's numbers are only for information, and aren't settled, since the energy of one of its two charges isn't. At a charge of 0 the defect can capture a hole from the valence-band top, which frees 3.07 eV. The atoms then move, by 1.8 amu^½ Å in mass-weighted distance, and give 0.74 eV to phonons, so the emission peaks at 2.33 eV. Of that relaxation, 0.32 eV is the correction for the cell's size, mostly for the ions' polarisation beyond it. The motion and its forces are only those within the cell. By the forces that set off that motion, the phonons' mean energy is 76 meV, and so the Huang–Rhys factor is 9.8. That makes the band 0.56 eV wide at half its height in the cold, and 0.59 eV at 300 K. The two states' parabolas cross 1.8 eV up, which is the classical barrier to capture without light. Any error in HSE06's gap passes into these energies.", "At a charge of −1 the extra electrons spread widely from each of the search's usual starting structures that settled in PBEsol, whose conduction band lies too low. So three distorted starting structures were relaxed again at a k-point where that band lies 0.07 eV higher. None gave a settled structure with those electrons localised in the gap. A DX centre isn't ruled out.", "An electron traps itself beside it by 0.47 eV, and in the perfect crystal by 0.33 eV, so the defect hardly binds it, and the energy and levels at a charge of 0 aren't counted.", "These numbers aren't settled, and are only for information. With the Fermi level at the valence-band top, the formation energy came out at −0.12 eV at a charge of 0. A localised carrier's energy is from an orbital of the distorted cell without it, and moves with its band edge from r²SCAN to HSE06. Counted from the valence-band top, the runs put the level (+1/0) at 3.07 eV.", "O₂ is taken as no richer than at 1000 K and 1 bar, and all else is at 0 K. With the Fermi level less than 3.19 eV above the valence-band top its energy is below zero, so it would form until it had pushed the Fermi level back."]}, "run_times": {"this_property": ["Our DFT code, r²SCAN single point (10 atoms, 4×4×4 k-mesh): 7 s on 4 vCPUs (AMD EPYC).", "Our DFT code, HSE06 single point with band energies (10 atoms, 4×4×4 k-mesh, bands at 3 k-points): 27 s on 16 vCPUs (AMD EPYC).", "Our DFT code, r²SCAN single point with band energies (10 atoms, 6×6×6 k-mesh, bands at 4 k-points): 8 s on 4 vCPUs (AMD EPYC).", "Our DFT code, r²SCAN DFPT Γ-point phonons, permittivity and Born charges with their ground state (10 atoms, 5×5×5 k-mesh, further k-points of its own for the field's response): 13 s on 16 vCPUs (AMD EPYC).", "pydefect, finite-size charge corrections, 14 runs: 2 to 3 s each on 4 vCPUs, summing to 31 s.", "Its runs, timed or not, include those on the perfect crystal, and any on an element, but not those behind its hull of competing phases."]}}